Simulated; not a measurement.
{"formula": "LaNiCuGaSn", "space_group": "P4/nmm", "property": "electric field gradients and quadrupole couplings", "method": {"name": "r²SCAN", "program": "our DFT code", "known_error": "In our tests on 74 crystals, 83 quadrupole couplings of various elements lay typically 10% from the measured ones, and within 25% four times in five, though small ones can be far off."}, "notes": ["The gradients are for atoms at rest. Vzz is the tensor's principal value of largest size. A coupling is the size of eQVzz/h, for the isotope's tabulated quadrupole moment Q (Stone, IAEA, INDC(NDS)-0833, 2021).", "Spin–orbit coupling is left out, which can move the gradients at and beside Sn. In our tests it moved some heavy elements' by next to nothing, and Bi's in Bi₂Se₃ by over half.", "The gradient at Ni is less sure than the known error says. In our repeats of gradients over 0.3 × 10²¹ V/m² that passed our other checks, our DFT code's and VASP's sizes differed by over a quarter at 17 of 48 sites of Ni and 12 of 44 of Ir, against 4% of all others."], "caution": "Some of these results are doubtful; see the notes after them.", "values": {"sites": {"La": {"Vzz_1e21_V_per_m2": 7.16, "asymmetry": 0.0, "isotope": "139La", "quadrupole_coupling_size_MHz": 35.7, "highest_NQR_line_MHz": 7.64}, "Ni": {"Vzz_1e21_V_per_m2": -1.31, "asymmetry": 0.0, "isotope": "61Ni", "quadrupole_coupling_size_MHz": 5.14, "highest_NQR_line_MHz": 2.57}, "Cu": {"Vzz_1e21_V_per_m2": 1.28, "asymmetry": 0.0, "Vzz_axis": "along c", "isotope": "63Cu", "quadrupole_coupling_size_MHz": 6.83, "highest_NQR_line_MHz": 3.42}, "Ga": {"Vzz_1e21_V_per_m2": -1.27, "asymmetry": 0.0, "isotope": "69Ga", "quadrupole_coupling_size_MHz": 5.23, "highest_NQR_line_MHz": 2.62}, "Sn": {"Vzz_1e21_V_per_m2": -14.3, "asymmetry": 0.0}}}, "structure": {"origin_choice": 2, "cell": {"a": 4.383, "c": 10.025}, "sites": [["La", "2c", 0.25, 0.25, 0.2353], ["Ni", "2c", 0.25, 0.25, 0.639], ["Cu", "2a", 0.75, 0.25, 0], ["Ga", "2c", 0.25, 0.25, 0.8776], ["Sn", "2b", 0.75, 0.25, 0.5]], "relaxed_in": "r²SCAN", "starting_structure": "a calculated one from the Open Quantum Materials Database"}, "ground_state": {"method": "r²SCAN", "program": "our DFT code", "energy_above_hull_meV_per_atom": 50, "magnetic_order": "none"}, "notes_on_the_results": {"notes": ["By Löwdin's projections, Cu's d orbitals hold 9.70 electrons, and dxy + dx²−y² − (dxz + dyz)/2 − dz² is 0.00, with z along the axis of Vzz. These counts move charge from anions to cations, so they compare only between sites with like neighbours, and to about 0.03 electron. A positive imbalance makes Vzz more positive, but uneven p orbitals, which aren't counted, often outweigh it.", "At La, Ni, Ga and Sn, a coarser mesh of k-points may change the gradient by up to a quarter, or by 0.04 × 10²¹ V/m² where it is small."]}, "run_times": {"this_property": ["Our DFT code, r²SCAN single point with electric field gradients (10 atoms, 2,028 k-points): 17 s on 16 vCPUs (AMD EPYC).", "Our DFT code, r²SCAN single point with electric field gradients (10 atoms, 968 k-points): 44 s on 4 vCPUs (Intel Xeon).", "Our DFT code, r²SCAN single point (10 atoms, 486 k-points): 33 s on 4 vCPUs (Intel Xeon).", "Together these used 9.7 vCPU-minutes."]}}